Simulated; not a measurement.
{"formula": "Ca2PdAl3", "space_group": "R-3m", "property": "Bader charges", "method": {"name": "r²SCAN, with Bader's analysis of the density", "program": "our DFT code", "known_error": "In our tests on over 100 crystals, our DFT code's and VASP's mean charges of an element differed by 0.01 e in the median, and by about 0.3 e at most, in perchlorates, where our DFT code's match a calculation with all the electrons."}, "notes": ["A Bader charge is not an oxidation state: in a salt it's usually smaller, and in an alloy it also counts how the atoms share the space.", "Our own script averages the atoms' charges, and gives any maximum of the density on a bond between two like atoms of a non-metal or metalloid to those atoms.", "Electrons between the atoms, as in an electride, count as an atom's unless the density has a maximum there."], "structure": {"cell": {"a": 5.547, "c": 13.561}, "sites": [["Ca", "6c", 0, 0, 0.374], ["Pd", "3a", 0, 0, 0], ["Al", "9d", 0.5, 0, 0.5]], "relaxed_in": "r²SCAN", "starting_structure": "a calculated one from the Alexandria database"}, "values": {"mean_charges_e": {"Ca": 1.3, "Pd": -1.88, "Al": -0.24}, "mean_basin_volumes_Å3": {"Ca": 14.0, "Pd": 29.1, "Al": 21.1}}, "ground_state": {"method": "r²SCAN", "program": "our DFT code", "energy_above_hull_meV_per_atom": 34, "magnetic_order": "none"}, "notes_on_the_results": {"notes": ["The remaining notes are on the crystal's structure and ground state.", "The crystal lies 34 meV per atom above another structure of this formula, one from Alexandria in space group P6_3/mmc."]}, "run_times": {"this_property": ["Our DFT code, r²SCAN single point with Bader charges (6 atoms, 9×9×9 k-mesh): 13 s on 4 vCPUs (Intel Xeon)."]}}